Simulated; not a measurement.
{"formula": "Cr3NiB2", "space_group": "Fmm2", "property": "magnetic ground state among collinear orders", "method": {"name": "r²SCAN", "program": "dft", "known_error": "On metals of V to Ni other than oxides and halides in our tests, it told rightly whether a magnet has a net moment or is an antiferromagnet in 82 of 96, made strong magnets' net moments 14% too large on average, and gave moments to 13 of 22 that have no magnetic order. Its competing phases and elements may have used any of our builds. Put on one zero, their energies agreed within 0.13 meV per atom in nine of ten, but about one magnetic run in fifty ended in another state."}, "notes": ["The moments are spins alone, and a site's is that within a sphere whose radius is about 0.4 of its atom's shortest bond.", "A label such as Cr1 counts that element's sites, in the structure's order.", "r²SCAN puts the magnetic metals Cr, Fe and Co too low in energy beside many of their compounds, so one that has been made can seem unstable, most of all where that element is among its competing phases.", "Plain r²SCAN's moments in the antiferromagnetic metals that we tested were about right where the measured ones are large, but 1 to 2 μB too high where those are about 2 μB or less. Plain r²SCAN also gives moments, small or large, to many metals that have no magnetic order."], "caution": "Some of these results are doubtful; see the notes after them.", "values": {"magnetic_order": "antiferromagnetic", "kind_of_order_is_decided_in_this_method": true, "net_moment_μB_per_formula_unit": 0.0, "site_moments_μB": {"Cr1": [1.65, -1.65], "Cr2": [0.71, -0.71], "Ni": [0.23, -0.23]}, "list_of_orders": [{"order": "the ground state's order (spins opposed in all of the Cr2–Cr2 pairs at 2.47 Å, all of the Cr1–Cr2 pairs at 2.68 Å and none at 2.72 Å)", "energy_meV_per_magnetic_atom": -23}, {"order": "parallel spins (0.2 to 0.9 μB on Cr)", "energy_meV_per_magnetic_atom": 0}, {"order": "spins opposed in all of the Cr2–Cr2 pairs at 2.47 Å, 2/3 of the Cr1–Cr2 pairs at 2.68 Å and none at 2.72 Å (0.2 to 1.0 μB on Cr)", "energy_meV_per_magnetic_atom": 1.0}]}, "structure": {"cell": {"a": 4.214, "b": 7.199, "c": 7.317}, "sites": [["Cr", "4a", 0, 0, 0], ["Cr", "8c", 0, 0.1604, 0.3356], ["Ni", "4a", 0, 0, 0.6662], ["B", "8b", 0.25, 0.25, 0.0852]], "relaxed_in": "r²SCAN", "starting_structure": "a calculated one from the Open Quantum Materials Database"}, "ground_state": {"method": "r²SCAN", "program": "dft", "energy_above_hull_meV_per_atom": 109}, "notes_on_the_results": {"notes": ["By their coarse meshes of k-points, the list's energies can be several meV off.", "Spins are parallel out to 2.31 Å, and opposed in all of the Cr2–Cr2 pairs at 2.47 Å and in all of the Cr1–Cr2 pairs at 2.69 Å. The spins form alternating (010) layers, 1.3 Å apart.", "This is the lowest state found from 16 collinear starts. The list's distances and energies, per Cr, are from rougher runs with fewer k-points, on the structure relaxed from parallel spins. With the two compared states relaxed and with the full k-points, this state lies 28 meV per Cr below parallel spins. The list leaves out the state without moments, which lies at +5.2."]}}